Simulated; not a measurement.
{"formula": "LaRhTe", "space_group": "P6_3/mmc", "property": "optical response and colour of a metal", "method": {"name": "r²SCAN", "program": "dft", "known_error": "In our tests on 21 metals, its reflectance near 633 nm missed the measured one by 4 percentage points in the median, but by 19 to 28 in copper, TiN and AuAl₂, and in an earlier test by 38 in VN."}, "notes": ["The spectrum is that of independent particles, without local fields or spin–orbit coupling. The free electrons' damping isn't calculated, but taken as 0.1 eV. The transitions between bands are smeared by 0.1 eV, and their lifetimes, which would smooth peaks and dips, are left out.", "A reflectance is a flat surface's at normal incidence, and the colour is that of its mirror reflection in daylight. They and ε are means over polarisations. The film is free-standing and has that mean ε, and the sunlight is AM1.5G. The sphere is far smaller than the wavelength, and a value for a range is a mean over photon energy.", "r²SCAN misplaces the f levels of La, so the transitions from or to them are unreliable.", "The lowest plasmon is taken as the first energy at which ε₁ rises through zero with an ε₂ under 2, or under 5 if that zero is sharp. The strongest peak of energy loss can lie far higher. Over 8 eV ε₁ often grazes zero, so the plasmon can be many eV wide, and another zero could have counted. Its energy hasn't been tested against measurement."], "values": {"unscreened_plasma_energy_of_free_electrons_eV": 2.15, "least_unscreened_plasma_energy_over_polarisations_eV": 1.29, "polarisation_of_plasmon_and_onset": "across c", "lowest_plasmon_eV": 13.61, "interband_onset_eV": null, "reflectance_percent": {"450 nm": 45, "550 nm": 49, "633 nm": 44, "650 nm": 43}, "permittivity_at_633_nm": {"ε1": 14, "ε2": 14}, "interband_ε2": {"0.5 eV": 1.9, "0.75 eV": 3.5, "1 eV": 27, "1.25 eV": 19, "1.5 eV": 12, "2 eV": 15, "3 eV": 12, "5 eV": 8.5}, "colour_CIELAB": {"L*": 75, "a*": -5, "b*": 3, "C*": 6}, "sunlight_absorbed_by_an_opaque_piece_percent": 55, "daylight_through_a_10_nm_film_percent": 24, "width_of_hyperbolic_range_eV": 0.15, "absorption_of_a_small_sphere_in_water_um2_per_um3": {"400 to 700 nm": 14, "700 to 1350 nm": 5.0}, "mean_interband_ε2_from_800_to_2500_nm": 13}, "structure": {"cell": {"a": 4.526, "c": 8.32}, "sites": [["La", "2a", 0, 0, 0], ["Rh", "2c", "1/3", "2/3", 0.25], ["Te", "2d", "1/3", "2/3", 0.75]], "relaxed_in": "r²SCAN", "starting_structure": "a calculated one, made by putting other elements into a structure from the Materials Project or the Crystallography Open Database and relaxing it with the learned potential PET-OMat"}, "ground_state": {"method": "r²SCAN", "program": "dft", "energy_above_hull_meV_per_atom": 22, "magnetic_order": "none"}, "notes_on_the_results": {"notes": ["The free electrons' plasma energy is 2.15 eV (2.5 across c and 1.3 along c). The plasmon is given for light polarised across c, where the crystal conducts best. That polarisation's ε₁ first rises through zero at 0.52 eV, but with an ε₂ of 7.2 that is too damped to count as a plasmon. The lowest zero that is sharp, or has little loss, is the plasmon at 13.61 eV.", "Up to 8 eV, the mean ε₂ of the transitions between bands has local peaks of 26 at 1.1 eV and 20 at 2.2 eV. For light polarised across c, the ε₂ of the transitions between bands is already over 1 at 0.3 eV, the lowest energy that is looked at, so no onset is given. A clear window, in which it stays under 1 just above the plasmon, is looked for only where the plasmon lies under 5 eV.", "Between 0.5 and 5 eV, a small sphere of it in water absorbs with its most prominent peak at 1.44 eV, where its cross-section for each volume is 7.5 μm² per μm³ and ε is 3.6 + 11i for the polarisation that absorbs most. By 5 eV that cross-section has risen further, to 44. The sphere's plasmon needs ε₁ near −3.5 and a small ε₂.", "From 0.3 eV, the lowest energy that is looked at, to 0.45 eV the crystal is hyperbolic: ε₁ is negative for one polarisation and positive for another, and in both larger in size than ε₂. The loss matters least at 0.36 eV, where ε is −30 + 17i across c and 12 + 3.3i along c. Its upper end is set by the negative ε₁, and just beyond it ε is −7.6 + 8.4i across c."]}, "run_times": {"this_property": ["r²SCAN single point with independent-particle optics (6 atoms, 600 k-points, 121 bands, k·p interpolation between the k-points): 1.8 min on 4 vCPUs (Intel Xeon)."]}}